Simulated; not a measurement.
{"material": "amorphous Hf₈₅La₁₅ oxynitride with 38% N", "family": "amorphous high-κ oxides", "design": {"base": "Hf", "second": "La", "second_percent": 15, "third": null, "third_percent": 0, "fourth": null, "fourth_percent": 0, "nitrogen": 38}, "nominal_atomic_percent": {"Hf": 32.47, "La": 5.73, "N": 23.48, "O": 38.31}, "method": "One cell of this glass, which learned potentials quenched from the melt and DFT then relaxed. One cell's values scatter about the glass's. Springs kept the hot anions from pairing. So fast a quench leaves more disorder than a real glass has, and the composition may really crystallise or unmix. VASP then calculated the cells in r²SCAN+rVV10 at one k-point, without spin. A cell counts as relaxed if no force is over 0.15 eV/Å. A learned potential proposes how the ions follow a strain or a field, and directions in which it slides are pinned. That can leave one cell's modulus a fifth too high. The moduli are Voigt's averages, an upper bound. Neighbours are counted within 1.32 times the cation's usual distance to its three nearest anions, and their means are over the cations. The mean bond length averages each kind of bond's median. The formation energy is from the elements' crystals and molecules, whose runs had their own cutoff and k-meshes, with no correction. The electrons' responses are plain r²SCAN's. The spectrum is of independent electrons on a finer mesh, with the empty bands raised by HSE06's shift. Tauc's line is fitted where α is 30,000 to 200,000 per cm, and no gap is given where it ends well below the cells' lowest transitions. The index is at 633 nm, from ε∞ in a finite field, with that spectrum's dispersion.", "check_against_measurements": {"summary": "Against measurements on dense films and bulk glasses of oxides and oxynitrides, this method's mean error, and its root-mean-square error in a change, were: density 1% low and 5% (45 cases); Young's modulus 18% low and 21% (29 cases); index 1% high and 3% (34 cases); dielectric constant κ 3% low and 37% (76 cases); Tauc gap 13% low and 23% (31 cases, and 1 with no value). Over amorphous materials of all sorts, they were 1% high and 2% for 50 bond lengths, and 1% high and 13% for 53 coordination numbers. No formation energy or thermal conductivity was compared.", "properties": {"density": {"bar": "met", "least_change_taken_as_resolved": "12%"}, "Young's modulus": {"bar": "missed, with an error in a change of 21% (23% among films), against a bar of 11% and 64% for predicting no change", "least_change_taken_as_resolved": "26%"}, "refractive index": {"bar": "missed, with an error in a change of 4.1% among films, against a bar of 3.5% and 19% for predicting no change", "least_change_taken_as_resolved": "7%"}, "dielectric constant κ": {"bar": "missed, with an error in a change of 37% (45% among films), against a bar of 15% and 90% for predicting no change", "least_change_taken_as_resolved": "57%"}, "Tauc gap": {"bar": "missed, with an error in a change of 23%, against a bar of 9% and 39% for predicting no change", "least_change_taken_as_resolved": "26%"}, "mean bond length": {"bar": "missed, with an error in a change of 2.7% among films, against a bar of 2% and 22% for predicting no change", "least_change_taken_as_resolved": "4%"}, "mean coordination number": {"bar": "missed, with an error in a change of 13% (15% among films), against a bar of 10% and 69% for predicting no change", "least_change_taken_as_resolved": "17%"}}}, "atoms_in_the_cell": {"Hf": 33, "La": 6, "N": 24, "O": 39}, "density_g_per_cm3": 9.375, "youngs_modulus_gpa": 179.616, "mean_coordination": 6.308, "mean_bond_length_angstrom": 2.21, "formation_energy_ev_per_atom": -2.967, "static_dielectric_constant": 21.978, "refractive_index": 2.376, "tauc_gap_ev": 3.715, "bulk_modulus_gpa": 158.772, "shear_modulus_gpa": 68.48, "electronic_dielectric_constant": 5.347, "hse06_gap_between_levels_at_gamma_ev": 3.844, "failures": [], "structure_from_the_learned_potential": {"cubic_cell_side_angstrom": 11.094, "positions_angstrom": {"Hf": [[11.013, 1.102, 2.848], [4.152, 4.811, 10.672], [9.506, 3.729, 5.296], [9.499, 7.336, 1.176], [3.421, 6.044, 7.66], [0.666, 8.749, 7.418], [3.22, 7.738, 10.891], [9.482, 1.705, 0.178], [3.679, 9.923, 8.411], [6.36, 7.169, 9.62], [1.719, 10.954, 5.229], [2.125, 3.159, 5.206], [6.463, 0.846, 7.474], [4.032, 5.764, 4.65], [8.833, 3.287, 8.181], [7.192, 9.081, 6.272], [8.204, 10.03, 0.89], [1.686, 2.081, 0.055], [0.973, 10.078, 10.598], [9.434, 7.965, 4.32], [0.677, 5.921, 5.822], [6.356, 3.271, 5.186], [5.989, 4.129, 8.076], [0.519, 1.031, 8.187], [3.454, 1.977, 8.267], [8.565, 6.348, 7.159], [2.856, 10.98, 2.056], [8.599, 4.741, 10.888], [9.25, 0.518, 6.052], [4.228, 8.954, 5.326], [4.165, 2.937, 2.359], [6.987, 4.135, 2.235], [8.838, 9.379, 9.024]], "La": [[7.049, 0.296, 3.545], [1.703, 8.157, 2.965], [5.957, 1.657, 10.846], [6.233, 7.481, 2.571], [1.002, 4.855, 2.2], [0.625, 5.039, 9.284]], "N": [[7.342, 7.991, 8.06], [5.803, 2.355, 3.364], [2.351, 0.31, 9.169], [2.571, 9.618, 6.602], [4.173, 7.183, 6.243], [7.826, 4.238, 6.576], [0.099, 2.609, 1.416], [8.531, 0.058, 10.344], [7.134, 2.336, 8.721], [2.401, 4.605, 6.602], [8.447, 8.555, 2.488], [5.271, 3.966, 1.049], [7.891, 7.358, 5.451], [4.497, 3.234, 9.423], [5.095, 5.756, 8.892], [8.121, 10.578, 7.515], [3.531, 1.456, 1.046], [7.872, 5.857, 1.383], [10.117, 2.128, 7.126], [2.701, 9.399, 0.857], [7.938, 2.982, 0.746], [7.378, 1.442, 5.682], [7.766, 5.307, 9.102], [3.136, 4.033, 3.706]], "O": [[2.078, 1.513, 6.574], [4.686, 8.547, 9.502], [5.152, 4.669, 6.201], [9.837, 5.807, 5.108], [8.085, 3.72, 3.931], [5.806, 5.355, 3.628], [6.061, 9.405, 4.469], [0.103, 10.753, 6.485], [8.799, 9.883, 4.979], [10.321, 4.968, 7.404], [4.096, 7.61, 3.628], [6.417, 10.686, 1.358], [9.898, 3.359, 9.93], [1.9, 6.273, 4.285], [4.988, 6.826, 0.333], [1.858, 1.45, 3.814], [4.991, 2.231, 6.784], [9.943, 1.718, 4.425], [10.55, 8.939, 0.284], [10.375, 5.752, 0.068], [9.968, 7.795, 8.017], [2.686, 6.076, 9.705], [10.876, 10.086, 8.809], [1.579, 2.777, 9.05], [1.086, 0.251, 1.215], [0.13, 8.024, 5.509], [4.894, 0.503, 8.864], [0.408, 3.972, 4.686], [3.256, 10.217, 3.946], [7.949, 8.33, 10.733], [5.308, 9.99, 6.878], [2.191, 6.684, 1.24], [2.359, 3.99, 0.371], [0.552, 10.324, 3.667], [1.428, 6.849, 7.516], [9.276, 0.448, 1.915], [10.685, 6.99, 2.745], [0.075, 1.0, 10.214], [1.996, 8.729, 9.335]]}}, "structure_relaxed_by_dft": {"cubic_cell_side_angstrom": 11.082, "positions_angstrom": {"Hf": [[10.977, 1.097, 2.822], [4.129, 4.809, 10.694], [9.458, 3.73, 5.25], [9.504, 7.336, 1.167], [3.438, 6.044, 7.661], [0.684, 8.726, 7.41], [3.223, 7.744, 10.883], [9.463, 1.711, 0.153], [3.685, 9.902, 8.418], [6.377, 7.153, 9.63], [1.716, 10.95, 5.222], [2.09, 3.147, 5.2], [6.472, 0.84, 7.482], [4.012, 5.76, 4.657], [8.851, 3.265, 8.153], [7.183, 9.072, 6.257], [8.202, 10.01, 0.867], [1.684, 2.068, 0.025], [0.976, 10.078, 10.583], [9.425, 7.95, 4.312], [0.664, 5.907, 5.827], [6.314, 3.255, 5.194], [5.991, 4.131, 8.076], [0.528, 1.01, 8.166], [3.46, 1.978, 8.258], [8.556, 6.348, 7.156], [2.811, 10.977, 2.079], [8.605, 4.742, 10.862], [9.258, 0.501, 6.039], [4.232, 8.97, 5.334], [4.151, 2.909, 2.391], [6.976, 4.152, 2.219], [8.841, 9.359, 8.998]], "La": [[7.098, 0.3, 3.523], [1.71, 8.131, 2.981], [5.932, 1.629, 10.856], [6.201, 7.485, 2.57], [0.99, 4.845, 2.19], [0.648, 5.022, 9.289]], "N": [[7.353, 7.985, 8.057], [5.78, 2.317, 3.39], [2.35, 0.312, 9.213], [2.575, 9.623, 6.608], [4.179, 7.194, 6.247], [7.824, 4.22, 6.566], [0.084, 2.611, 1.406], [8.512, 0.06, 10.314], [7.139, 2.333, 8.729], [2.426, 4.62, 6.55], [8.435, 8.541, 2.486], [5.242, 3.933, 1.067], [7.87, 7.348, 5.438], [4.472, 3.238, 9.428], [5.096, 5.736, 8.924], [8.128, 10.572, 7.498], [3.511, 1.451, 1.05], [7.86, 5.856, 1.362], [10.147, 2.103, 7.119], [2.67, 9.396, 0.864], [7.923, 2.991, 0.731], [7.386, 1.458, 5.691], [7.761, 5.311, 9.074], [3.107, 4.033, 3.708]], "O": [[2.093, 1.5, 6.557], [4.704, 8.534, 9.499], [5.144, 4.692, 6.229], [9.803, 5.811, 5.116], [8.039, 3.71, 3.909], [5.768, 5.336, 3.614], [6.058, 9.43, 4.467], [0.105, 10.72, 6.459], [8.804, 9.865, 4.967], [10.32, 4.961, 7.407], [4.082, 7.608, 3.655], [6.412, 10.675, 1.353], [9.888, 3.366, 9.917], [1.897, 6.256, 4.289], [4.999, 6.84, 0.361], [1.85, 1.447, 3.788], [5.016, 2.248, 6.783], [9.9, 1.709, 4.401], [10.499, 8.956, 0.266], [10.378, 5.755, 0.07], [9.971, 7.787, 7.993], [2.687, 6.091, 9.705], [10.88, 10.075, 8.788], [1.579, 2.769, 9.013], [1.069, 0.272, 1.188], [0.148, 8.006, 5.5], [4.88, 0.51, 8.843], [0.381, 3.978, 4.696], [3.24, 10.2, 3.959], [7.954, 8.31, 10.716], [5.308, 9.966, 6.897], [2.222, 6.663, 1.241], [2.311, 3.99, 0.336], [0.573, 10.309, 3.619], [1.434, 6.829, 7.521], [9.258, 0.431, 1.89], [10.675, 6.965, 2.742], [0.053, 1.007, 10.18], [2.012, 8.727, 9.322]]}}, "run_times": ["melt and quench on the learned potential PET-MAD-S 1.6 (with VASP's single points, to correct its pressure), 6 runs (100 to 102 atoms): 4,204 to 6,173 s each on 4 vCPUs (Intel Xeon).", "r²SCAN+rVV10 relaxation in VASP, 6 runs (100 to 102 atoms): 1,071 to 7,020 s each on 16 vCPUs (AMD EPYC, Intel Xeon).", "r²SCAN response to a field in VASP, 4 runs (102 atoms): 1,774 to 4,652 s each on 16 vCPUs (AMD EPYC, Intel Xeon).", "r²SCAN+rVV10 force constants in VASP, 4 runs (102 atoms): 1,076 to 1,213 s each on 16 vCPUs (AMD EPYC).", "r²SCAN+rVV10 elastic constants in VASP, 6 runs (100 to 102 atoms): 1,475 to 2,035 s each on 16 vCPUs (AMD EPYC).", "HSE06 levels in VASP, 4 runs (102 atoms): 472 to 572 s each on 16 vCPUs (AMD EPYC).", "r²SCAN optical spectrum in VASP, 4 runs (102 atoms): 1,140 to 1,505 s each on 16 vCPUs (AMD EPYC)."]}